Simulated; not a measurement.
{"formula": "Pd3Au", "space_group": "Pm-3m", "property": "relaxed structure and formation energy", "method": {"name": "r²SCAN", "program": "dft", "known_error": "On alloys and other crystals with few anions or none in our tests, it missed measured formation enthalpies by 0.05 eV per atom and volumes by 1.5% on average. Its competing phases and elements may have used any of our builds. Put on one zero, their energies agreed within 0.13 meV per atom in nine of ten, but about one magnetic run in fifty ended in another state."}, "notes": ["A learned potential took the relaxation's first steps, and DFT finished it. No distortion of lower symmetry was looked for, except any that an order of spins or orbitals brings, so the crystal may be unstable against one.", "The values with spin–orbit coupling rest on a further run, with no atom moved and the spins started along c. All the others leave it out.", "The hull is built from a list of measured and predicted phases of these elements, in the same method. Most of those were relaxed by a learned potential and then loosely by DFT, which in a few left the potential's cell as it was.", "In our tests the cohesive energies of 22 transition metals missed by 0.4 eV per atom on average, and a compound carries its elements' errors in proportion.", "The states at the Fermi level are averaged over about 0.1 eV.", "The formation energy is relative to fcc Pd (ferromagnetic in r²SCAN, unlike the real metal; the moments lower that metal by about 10 meV per Pd atom) and fcc Au.", "The relaxed crystal is itself among the listed phases, one from the Materials Project."], "caution": "Some of these results are doubtful; see the notes after them.", "structure": {"cell": {"a": 3.964}, "sites": [["Pd", "3c", 0, 0.5, 0.5], ["Au", "1a", 0, 0, 0]], "relaxed_in": "r²SCAN", "before_relaxation": {"source": "a calculated one from the Materials Project", "space_group": "Pm-3m", "cell": {"a": 3.968}, "sites": [["Pd", "3c", 0, 0.5, 0.5], ["Au", "1a", 0, 0, 0]]}}, "values": {"formation_energy_eV_per_atom": -0.056, "energy_above_hull_meV_per_atom": 0, "cohesive_energy_eV_per_atom": 3.99, "band_gap_eV": 0.0, "states_at_fermi_level_per_eV_per_atom": 1.03, "unenhanced_sommerfeld_coefficient_mJ_per_K2_per_mol_of_atoms": 2.44, "density_g_per_cm3": 13.76, "volume_Å3_per_atom": 15.57, "magnetic_order": "ferromagnetic", "kind_of_order_is_decided_in_this_method": false, "net_moment_μB_per_formula_unit": 0.75, "formation_energy_with_spin_orbit_eV_per_atom": -0.064, "band_gap_with_spin_orbit_eV": 0.0, "dimensions_of_bonding": 3, "is_polar": false, "nearest_neighbours_Å": {"Pd–Au": 2.8, "Pd–Pd": 2.8}, "neighbours": {"Pd": "8 Pd at 2.80 Å and 4 Au at 2.80 Å [cuboctahedron]", "Au": "12 Pd at 2.80 Å [cuboctahedron]"}, "shortest_distances_of_other_pairs_Å": {"Au–Au": 3.96}, "lowest_mixture_of_other_formulas": [{"formula": "PdAu", "space_group": "I4_1/amd", "share_of_atoms": 0.5, "formation_energy_eV_per_atom": -0.111, "structure_is_from": "our own calculations"}, {"formula": "Pd", "share_of_atoms": 0.5}], "energy_above_that_mixture_meV_per_atom": 0}, "notes_on_the_results": {"notes": ["Another structure of this formula, one built by analogy with a form of Pd₃Cu, in space group I4/mmm, lies 1 meV per atom below the crystal, which counts as a tie, and has nearly the same volume.", "The magnetic order is undecided, since the lowest states are too close to rank with confidence. DFT often gives a metal weak moments that the real one lacks, so this one's may not be real.", "Its states at the Fermi level have no value with spin–orbit coupling, since the ground state and the further runs with it and without it don't all have the same net moment, which may or may not be the coupling's doing.", "The moments vanish in a run with spin–orbit coupling, so the magnetic order that is given may exist only without it."]}, "run_times": {"relaxation_and_ground_state": ["r²SCAN single point, 8 runs: from 3 s (4 atoms, 128 k-points, spin-polarised) to 37 s (8 atoms, 432 k-points, spin-polarised, light settings) on 4 vCPUs, summing to 2.2 min.", "r²SCAN relaxation, 2 runs (4 atoms): 11 s (686 k-points, spin-polarised, 5 steps) and 13 s (3,456 k-points, 4 steps) on 4 vCPUs (Intel Xeon).", "r²SCAN relaxation (4 atoms, 3,456 k-points, spin-polarised, 4 steps): 7 s on 16 vCPUs (AMD EPYC).", "r²SCAN single point with band energies (4 atoms, 3,456 k-points, bands at 140 k-points, spin-polarised): 12 s on 4 vCPUs (AMD EPYC 9R45).", "r²SCAN single point with density of states, 2 runs (4 atoms, 2,000 k-points, spin-polarised): 9 to 26 s each on 4 vCPUs (AMD EPYC).", "r²SCAN+SOC single point with density of states (4 atoms, 2,000 k-points): 8.3 min on 4 vCPUs (Intel Xeon 6975P-C).", "r²SCAN+SOC single point with density of states (4 atoms, 2,000 k-points): 73 s on one H100 GPU.", "r²SCAN+SOC single point with density of states (4 atoms, 2,000 k-points): 4.2 min on 4 vCPUs (Intel Xeon).", "Together these used 66 vCPU-minutes and 73 s of an H100."]}}